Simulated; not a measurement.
{"formula": "BiBO3", "space_group": "P2_1/c", "property": "effective masses", "method": {"name": "r²SCAN without spin–orbit coupling or phonons, as the bare bands' conductivity masses, averaged over each edge's carriers at 300 K", "program": "The DFT code and BoltzTraP2 26.3.1", "known_error": "Without spin–orbit coupling, masses in compounds of Tl, Pb, Bi, Po or At can be far off, and in our tests on two lead chalcogenides were about four times the measured ones or more."}, "notes": ["A carrier's mass is the harmonic mean over directions.", "The distance to the next band is the least at one k-point, among the states within 0.1 eV of the edge.", "Spin–orbit coupling on its heavy atoms can change the masses markedly.", "Coordinates of k are in the reciprocal axes of the conventional cell.", "The remaining notes are on the crystal's structure and ground state.", "With spin–orbit coupling a gap in r²SCAN is usually too narrow, so it needn't be nearer the real one than the gap without."], "values": {"electron_mass_mₑ": 1.3, "electron_masses_by_direction_mₑ": {"at 5° from the normal to the bc plane": 0.85, "along b": 1.6, "at 5° from c": 2.1}, "electron_density_of_states_mass_mₑ": 2.8, "effective_density_of_conduction_states_at_300_K_per_cm3": 1.1e+20, "conduction_bottom_at": "zone-boundary point k = (0.5, 0, 0)", "distance_to_the_next_conduction_band_eV": 0.0, "hole_mass_mₑ": 1.2, "hole_masses_by_direction_mₑ": {"at 32° from the normal to the ab plane": 0.72, "at 32° from a": 1.5, "along b": 2.2}, "hole_density_of_states_mass_mₑ": 1.2, "effective_density_of_valence_states_at_300_K_per_cm3": 3.5e+19, "valence_top_at": "zone-boundary point k = (0.5, 0, 0)", "distance_to_the_next_valence_band_eV": 0.57}, "structure": {"cell": {"a": 6.616, "b": 5.052, "c": 8.32, "beta": 109.25}, "sites": [["Bi", "4e", 0.2414, 0.2395, 0.1237], ["B", "4e", 0.2895, 0.7472, 0.8878], ["O", "4e", 0.1651, 0.6229, 0.4663], ["O", "4e", 0.2614, 0.0223, 0.363], ["O", "4e", 0.4296, 0.615, 0.3282]], "relaxed_in": "r²SCAN", "starting_structure": "a measured one from the Crystallography Open Database"}, "ground_state": {"method": "r²SCAN", "program": "dft", "energy_above_hull_meV_per_atom": 0, "magnetic_order": "none"}, "notes_on_the_results": {"notes": ["The remaining notes are on the crystal's structure and ground state.", "Without spin–orbit coupling, a wide gap in r²SCAN of an oxide of Bi is typically within about 10% of the measured edge of absorption."]}, "run_times": {"this_property": ["r²SCAN single point with band energies, 5 runs (20 atoms, 36 k-points): from 9 s (bands at 63 k-points) to 31 s (bands at 320 k-points) on 16 vCPUs, summing to 92 s.", "r²SCAN single point with band energies (20 atoms, 36 k-points, bands at 30 k-points): 10 s on 4 vCPUs (AMD EPYC).", "BoltzTraP2, band interpolation and Boltzmann transport (20 atoms, 4 bands, 601 irreducible k-points): 24 s on 4 vCPUs (Intel Xeon).", "Together these used 27 vCPU-minutes."]}}